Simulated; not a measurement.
{"formula": "Hg4BeSe5", "space_group": "I-4", "property": "point defect", "of": {"defect": "interstitial Be"}, "method": {"name": "r²SCAN+rVV10 supercell at one k-point, searched from several starting structures in PBEsol, corrected for its size, and set against HSE06's band edges", "program": "VASP 6.6.1, with our DFT code for the band edges and the permittivity, and pydefect 0.10.1 for the correction"}, "notes": ["Charges from +2 to 0 were calculated, in a supercell of 50 atoms whose images lie 11.1 Å apart. There, at one mean-value k-point, away from Γ, VASP relaxed seven defect structures with PBEsol, and then, with r²SCAN+rVV10, the best at each charge that the defect held. A relaxation stops, often at its first step in the second functional, once it is predicted to gain under 4 meV more in the first or 8 meV in the second, and that gain is counted. One that runs out of steps may have up to 50 meV left. The size correction (after Kumagai and Oba) uses a static permittivity of 18.8 to 20.0 by axis, from our DFT code's perturbation theory with r²SCAN. That functional gives this crystal a direct gap of only 0.16 eV, so the permittivity is a rough one, from a coarse k-mesh that avoids the points of high symmetry.", "The remaining notes are on the crystal's structure and ground state.", "With spin–orbit coupling a gap in r²SCAN+rVV10 is usually too narrow, so it needn't be nearer the real one than the gap without."], "caution": "Some of these results are doubtful; see the notes after them.", "values": {"host_band_gap_eV": 0.62, "stable_charges": [2, 1, 0], "further_charges_may_be_stable": true, "transition_levels": [{"charges": "+2/+1", "above_valence_band_eV": 0.61, "below_conduction_band_eV": 0.01, "kind": "shallow donor"}, {"charges": "+1/0", "above_valence_band_eV": 0.62, "below_conduction_band_eV": 0.0, "kind": "shallow donor"}], "formation_energy_with_fermi_level_at_valence_band_top_eV": {"+2": 0.18, "+1": 0.79, "0": 1.4}, "formation_energy_with_fermi_level_in_mid_gap_eV": 0.8, "growth_for_these_energies": {"favours_the_defect": "most", "chemical_potentials_from_elements_at_0_K_eV": {"Be": -1.38}, "in_equilibrium_with": ["the phases into which the crystal would decompose, in its place", "elemental Hg", "solid BeSe from the Materials Project", "solid HgSe from the Materials Project"]}, "opposite_growth": {"chemical_potentials_from_elements_at_0_K_eV": {"Be": -1.89}, "in_equilibrium_with": ["the phases into which the crystal would decompose, in its place", "elemental Se", "solid BeSe from the Materials Project"], "adds_to_formation_energy_eV": 0.51}}, "structure": {"cell": {"a": 9.336, "c": 5.957}, "sites": [["Hg", "8g", 0.1011, 0.2874, 0.4983], ["Be", "2a", 0, 0, 0], ["Se", "2c", 0, 0.5, 0.25], ["Se", "8g", 0.0843, 0.8201, 0.789]], "relaxed_in": "r²SCAN+rVV10", "starting_structure": "a calculated one, made by putting other elements into a structure from the Materials Project or the Crystallography Open Database and relaxing it with the learned potential PET-OMat"}, "ground_state": {"method": "r²SCAN+rVV10", "program": "our DFT code", "energy_above_hull_meV_per_atom": 35, "magnetic_order": "none"}, "notes_on_the_results": {"notes": ["Aligned by the mean electrostatic potential, HSE06's valence-band top lies 0.24 eV below r²SCAN+rVV10's, and its conduction-band bottom 0.25 eV above r²SCAN+rVV10's, whose gap is 0.12 eV with the supercell's settings. Spin–orbit coupling is left out, and may narrow that gap by up to a few tenths of an eV. Unless it is said below, a deep level stays put while those edges move, so its depth changes by that edge's shift.", "The level (+2/+1) is shallow: no deeper state of its electron was found by a search that began in PBEsol, and a hydrogen-like model with a calculated band mass of 0.061 free-electron masses binds it by under 0.01 eV. The level (+1/0) is shallow: no deeper state of its electron was found by a search that began in PBEsol, and a hydrogen-like model with a calculated band mass of 0.061 free-electron masses binds it by under 0.01 eV.", "At a charge of +2, it has 4 Se at 2.33 to 2.38 Å.", "These energies put the crystal 35 meV per atom above its competing phases of other formulas, so it is taken as level with them, which narrows the chemical potentials' range or fixes them. From its element at 0 K, whatever else that would form, it costs 1.38 eV less.", "No run was made at a negative charge, since the search stops where PBEsol shows no level of the defect's own for more electrons, so such a state isn't ruled out.", "Only its likeliest places were calculated, so a lower one may have been missed. With so narrow a gap in r²SCAN the bands are far from parabolic, so the band mass is rough, and so is a shallow level's depth. Only the nearest neighbours are listed, so longer bonds may be left out.", "The remaining notes are on the crystal's structure and ground state.", "In r²SCAN+rVV10, a gap as narrow as this crystal's is often half the real one, or less."], "on_the_method": {"known_error": "This sort of defect wasn't checked systematically, but donors' levels deeper than 0.1 eV were 0.4 eV from measured ones on average, and anion vacancies' 0.6 eV; formation energies were 0.5 eV off for Schottky and Frenkel pairs, nearly all in halides, and a like calculation of neutral oxygen vacancies was 0.8 eV off."}}, "run_times": {"this_property": ["Our DFT code, r²SCAN single point, 2 runs (10 atoms): 8 s (32 k-points) and 15 s (160 k-points) on 4 vCPUs (AMD EPYC).", "Our DFT code, r²SCAN single point with band energies (10 atoms, 96 k-points, bands at 91 k-points): 10 s on 16 vCPUs (AMD EPYC).", "Our DFT code, r²SCAN single point with band energies, 2 runs (10 atoms, 96 k-points, bands at 3 k-points): 10 s each on 4 vCPUs (AMD EPYC).", "Our DFT code, HSE06 single point (10 atoms, 81 k-points): 86 s on 16 vCPUs (Intel Xeon).", "Our DFT code, HSE06 single point with band energies (10 atoms, 81 k-points, bands at 3 k-points): 81 s on 16 vCPUs (AMD EPYC).", "Our DFT code, r²SCAN single point with band energies (10 atoms, 81 k-points, bands at 4 k-points): 15 s on 4 vCPUs (Intel Xeon 6975P-C).", "Our DFT code, r²SCAN DFPT permittivity and Born charges with their ground state (10 atoms, 45 k-points): 12 min on 4 vCPUs (Intel Xeon 6975P-C).", "Our DFT code, r²SCAN DFPT Γ-point phonons with their ground state (10 atoms, 45 k-points): 93 min on 4 vCPUs (AMD EPYC).", "pydefect, finite-size charge corrections, 7 runs: 2 to 3 s each on 4 vCPUs, summing to 17 s.", "Its runs, timed or not, include those on the perfect crystal, and any on an element, but not those behind its hull of competing phases."]}}